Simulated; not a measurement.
{"formula": "MgO", "space_group": "Fm-3m", "property": "the gap, split-off energies, and Rashba and valley splittings of an insulator", "method": {"name": "a study of the band edges with spin–orbit coupling, starting from the crystal as relaxed in r²SCAN", "program": "dft", "settings": {"functional": "r2SCAN"}, "run_in": "r²SCAN with spin–orbit coupling", "as_run": ["The DFT code calculated the crystal again in r²SCAN with spin–orbit coupling, self-consistently and with no atom moved."], "in_general": "The DFT code finds the band edges self-consistently with spin–orbit coupling, on the ground state's structure. A Rashba or other linear coefficient is half the slope at which the spins' branches part, from where time reversal joins them. In r²SCAN, split-off energies lie typically 5% under the measurements in Carrier and Wei (arXiv:cond-mat/0403409). One giant Rashba splitting matches Sakano's photoemission (arXiv:1205.3005). The gaps are too narrow. The DFT code gives the levels and spins. Our own scripts take their differences and slopes, and take the crystal field out of a split-off energy by Hopfield's model."}, "notes": ["The DFT code calculated the crystal again in r²SCAN with spin–orbit coupling, self-consistently and with no atom moved.", "The crystal has an inversion, which with time reversal keeps every level twofold, so no band's spins are split."], "structure": {"cell": {"a": 4.204}, "sites": [["Mg", "4a", 0, 0, 0], ["O", "4b", 0.5, 0.5, 0.5]], "relaxed_in": "r²SCAN", "starting_structure": "a measured one from the Crystallography Open Database"}, "values": {"band_gap_with_spin–orbit_coupling_in_r²SCAN_in_eV": 5.67, "split-off_energy_of_the_valence_edge_in_r²SCAN_in_eV": 0.037, "spin_splitting_at_the_valence_edge_in_r²SCAN_in_meV": 0, "linear_coefficient_of_the_valence_edge's_spin_splitting_in_r²SCAN_in_eV_Å": 0, "share_of_Rashba's_pattern_in_the_valence_edge's_spins_in_r²SCAN_in_%": 0, "share_of_the_valence_edge's_spins_on_one_axis_in_r²SCAN_in_%": null, "overall_share_of_the_valence_edge's_spins_on_one_axis_in_r²SCAN_in_%": null, "split-off_energy_of_the_conduction_edge_in_r²SCAN_in_eV": null, "spin_splitting_at_the_conduction_edge_in_r²SCAN_in_meV": 0, "linear_coefficient_of_the_conduction_edge's_spin_splitting_in_r²SCAN_in_eV_Å": 0, "share_of_Rashba's_pattern_in_the_conduction_edge's_spins_in_r²SCAN_in_%": 0, "share_of_the_conduction_edge's_spins_on_one_axis_in_r²SCAN_in_%": null, "overall_share_of_the_conduction_edge's_spins_on_one_axis_in_r²SCAN_in_%": null, "valley_splitting_of_the_valence_edge_in_r²SCAN_in_meV": 0}, "notes_on_the_results": {"notes": ["Band gap with the coupling: 5.67 eV, direct, at Γ, against 5.68 eV without it.", "Without the coupling, the valence edge at Γ is a threefold level. With it, the edge there is fourfold, counting spins, and a twofold level lies 37 meV lower, which is the split-off energy.", "Without the coupling, the conduction edge isn't a threefold level that lies clear of the other bands, so it gets no split-off energy."]}, "run_times": {"this_calculation": ["r²SCAN+SOC single point with band energies (2 atoms, 8×8×8 k-mesh, with a search for the band edges over many further k-points): 2 s on 4 vCPUs (Intel Xeon)."]}}